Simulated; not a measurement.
{"formula": "LaVO4", "space_group": "I4_1/amd", "property": "point defect", "of": {"defect": "Cl on O's site"}, "method": {"name": "HSE06 supercell at one k-point, with the atoms held where r²SCAN left them after a search in PBEsol, and corrected for its size", "program": "VASP 6.6.1, with our DFT code for the band gap and the permittivities, and pydefect 0.10.1 for the correction", "known_error": "Twenty donors' levels were 0.13 eV from measured ones on average, but the eight deeper than 0.1 eV were 0.3 off and the worst 1.2."}, "notes": ["Charges from +1 to −1 were calculated, in a supercell of 48 atoms whose images lie 9.9 Å apart. There, at one mean-value k-point, away from Γ, VASP relaxed nine defect structures with PBEsol, and then, with r²SCAN, the best at each charge that the defect held. A relaxation stops, often at its first step in the second functional, once it is predicted to gain under 4 meV more in the first or 8 meV in the second, and that gain is counted. One that runs out of steps may have up to 50 meV left. The size correction (after Kumagai and Oba) uses a static permittivity of 10.5 to 14.9 by axis.", "Only the nearest neighbours are listed, so longer bonds may be left out.", "In such a compound of V, HSE06's gap may be too wide as well as too narrow, and the levels' depths err with it.", "The remaining notes are on the crystal's structure and ground state.", "In our tests on thirteen oxides of pentavalent V, the gap in r²SCAN was from 13% narrower than the measured one to 30% wider, and more often wider."], "structure": {"origin_choice": 2, "cell": {"a": 7.468, "c": 6.543}, "sites": [["La", "4a", 0, 0.75, 0.125], ["V", "4b", 0, 0.25, 0.375], ["O", "16h", 0, 0.0731, 0.2088]], "relaxed_in": "r²SCAN", "starting_structure": "a calculated one from the Materials Project"}, "values": {"host_band_gap_eV": 4.58, "stable_charges": [1, 0], "transition_levels": [{"charges": "+1/0", "above_valence_band_eV": 2.81, "below_conduction_band_eV": 1.77}]}, "ground_state": {"method": "r²SCAN", "program": "our DFT code", "energy_above_hull_meV_per_atom": 0, "magnetic_order": "none"}, "notes_on_the_results": {"notes": ["VASP then ran HSE06 on two of the defect's structures and on the perfect cell, with the atoms held. Those are the states that were stable in r²SCAN or might become so, and the hybrid hasn't tested any other charge. The valence-band top is the perfect cell's highest level, moved by r²SCAN's step from its k-point to the true top, and the gap of 4.6 eV is HSE06's by our DFT code.", "As the Fermi level rises through the gap, the defect's charge goes from +1 to 0. (+1/0) lies 2.81 eV above the valence-band top and 1.77 eV below the conduction-band bottom. No negative state was found to be stable in the gap.", "Counting from the valence-band top, the study from r²SCAN's energies, in the same gap, has (+1/0) at 3.14 eV.", "At a charge of +1, it has 1 V at 2.14 Å and 2 La at 2.75 to 2.90 Å, where O had 1 V at 1.71 Å and 2 La at 2.47 to 2.55 Å, and lies 0.3 Å off the site. At a charge of 0, with one unpaired electron and 91% of the atoms' spin on one V, it has 1 V at 2.24 Å and 2 La at 2.75 to 2.91 Å, where O had 1 V at 1.71 Å and 2 La at 2.47 to 2.55 Å, and lies 0.6 Å off the site."]}, "run_times": {"this_property": ["Our DFT code, r²SCAN single point (12 atoms, 45 k-points): 4 s on 4 vCPUs (AMD EPYC).", "Our DFT code, HSE06 single point with band energies (12 atoms, 3×3×3 k-mesh, bands at 1 k-point): 13 s on 16 vCPUs (AMD EPYC).", "Our DFT code, r²SCAN single point with band energies (12 atoms, 5×5×5 k-mesh, bands at 4 k-points): 5 s on 4 vCPUs (AMD EPYC).", "Our DFT code, r²SCAN DFPT Γ-point phonons, permittivity and Born charges with their ground state (12 atoms, 45 k-points, 45-point k-mesh for the density and further k-points of its own for the field's response): 10 s on 16 vCPUs (AMD EPYC).", "pydefect, finite-size charge corrections, 9 runs: 2 s each on 4 vCPUs (AMD EPYC), summing to 18 s.", "Its runs, timed or not, include those on the perfect crystal, and the semilocal search for the defect's structures."]}}